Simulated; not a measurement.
{"fragment": "CH", "formula": "CH", "face": "Co(0001)", "about": "Part of a network of reactions for the thermal atomic layer deposition of Co on itself. The slab was cut from the crystal at rev-vdW-DF2's lattice (a = 2.478, c = 4.003 Å), and is 6.0 Å thick, with its lowest 50% of atoms held. It's a magnet in rev-vdW-DF2, with up to 1.7 μB on an atom, and the learned potentials that proposed its structures take no spin. In rev-vdW-DF2's tests of this slab with Cl, CO and an adatom, a finer k-mesh than the energies' moved an energy of adsorption by up to 0.02 eV (1.2%), a wider cell (where the site was the same) by 0.01 eV (0.7%), and more held layers by 0.02 eV (0.9%), where the percentages are of those energies' mean size. r²SCAN+rVV10 makes the clean slab a stronger magnet than rev-vdW-DF2 does (1.80 μB an atom against 1.67), and can stand apart on it: counted from CH₄ and H₂, it puts a C atom 0.67 eV higher, against at most 0.13 on the pure metals without spin.", "method": "Plane-wave PAW DFT. rev-vdW-DF2 made the structures and vibrations, from starts that learned potentials proposed, and r²SCAN+rVV10, optB88-vdW and RPBE are single points on those structures. optB88-vdW is close kin to rev-vdW-DF2, so their agreement shows little, and RPBE has no dispersion, so it binds large fragments too weakly. A star marks what is adsorbed. Each fragment is alone in its cell on a clean face, where a film that grows is crowded and rough. Energies are electronic, with no zero-point energy unless they say so. The slab is Co64, with its lowest 32 atoms held, in a cell of 0.85 nm² by 22.5 Å, with a dipole correction. Its k-mesh is 2×2 shifted for structures and 3×3 shifted for energies, which are extrapolated from a Gaussian smearing of 0.2 eV. Each energy had a search for lower electronic states. rev-vdW-DF2's also tested for a magnet, and the other methods have spin only where it found one. Free molecules and solids were relaxed in rev-vdW-DF2 too, in cells and meshes of their own, and each method has one cutoff for them and the slab. Atoms count as bonded within 1.22 times the sum of their covalent radii plus 0.1 Å, and hollows of different stacking aren't told apart. Wavenumbers are with the slab held still, so by the reduced mass the stretch of a bond to one of its atoms is too low, by up to about half where that atom is much the lighter.", "search": "The learned potential PET-MAD relaxed 32 starts, which were made by docking it at random sites. It then tried 16 changes to the lowest. Another learned potential relaxed 48 more starts. DFT relaxed 2 of the proposed structures.", "known_errors": ["Against 9 binding energies of H, O and small molecules on Ru, Rh and Ir, derived from measurements, the mean absolute error was 0.33 eV (29% of the mean size) in rev-vdW-DF2, 0.49 (43%) in r²SCAN+rVV10, 0.33 (29%) in optB88-vdW and 0.29 (25%) in RPBE. In rev-vdW-DF2, all of them were too strong. RPBE's error is mostly that of NH₃ and two alkanes, which it binds too weakly or not at all. In rev-vdW-DF2, 7 differences between them of over 0.2 eV (0.61 on average) were 25% off, and 100% had the right sign. So rev-vdW-DF2 missed our pass mark (0.2 eV and 25%, with differences under 50% off and 85% right in sign). Trends between faces are barely tested. No measured case had a halogen, a precursor or a large ligand, or was on Mo or a compound.", "A random 75 early fragments were searched again, about three times as hard and from another seed. In rev-vdW-DF2 that found a state over 0.1 eV lower (3% of a mean formation energy) in 6 of them, by at most 0.8 eV. The larger ones among them had had about 50 to 65 starts on PET-MAD, where later ones have 112."], "formation_energy_eV": {"reaction": "CH4(g) → CH* + 1.5 H2(g)", "rev-vdW-DF2": 1.01, "r²SCAN+rVV10": 1.47, "optB88-vdW": 1.05, "RPBE": 1.51, "range": "0.50 eV, 40% of their mean size (0.46 eV without RPBE)", "signs": "agree"}, "in_rev-vdW-DF2": {"bonded": "C to 3 Co", "bonds_to_the_slab_Å": {"C1–Co(s)": [1.86, 1.86, 1.86]}, "own_bonds_Å": {"C1–H2": 1.1}, "bader_charge_e": -0.51, "bader_charges_e": {"C1": -0.59, "H2": 0.08}, "work_function_eV": {"clean": 5.21, "with_it": 5.04}, "d_band_centre_of_the_bonded_atoms_when_clean_eV": -1.39, "moment_of_the_cell_μB": {"clean": 106.89, "with_it": 104.99}, "largest_move_of_a_slab_atom_Å": 0.07, "wavenumbers_cm-1": "384 392 583 637 641 2968", "poses_and_their_eV_above_it_on_the_structures_mesh": [["C to 3 Co", 0.0], ["C to 3 Co", 0.12]], "structure_Å": "C1 0.00 0.00 1.18; H2 -0.01 0.00 2.29; Co(s) -1.27 -0.74 0.05; Co(s) 1.28 -0.74 0.05; Co(s) 0.01 1.47 0.05"}, "run_times": ["a search for a fragment's poses with the learned potential PET-MAD (66 atoms): 79 s on 16 vCPUs (AMD EPYC).", "relaxations with a learned potential, and not DFT (66 atoms): 6 s on one shared H100.", "rev-vdW-DF2 relaxation of a slab, 3 runs (64 to 66 atoms): 82 to 314 s each on 16 vCPUs (Intel Xeon).", "rev-vdW-DF2 single point on a slab, with a search for lower electronic states, 3 runs (64 to 66 atoms): 138 to 294 s each on 16 vCPUs (AMD EPYC, Intel Xeon).", "r²SCAN+rVV10 single point on a slab, with a search for lower electronic states, 2 runs (64 to 66 atoms): 241 to 282 s each on 16 vCPUs (AMD EPYC).", "optB88-vdW single point on a slab, with a search for lower electronic states, 2 runs (64 to 66 atoms): 132 to 277 s each on 16 vCPUs (AMD EPYC, Intel Xeon).", "RPBE single point on a slab, with a search for lower electronic states, 2 runs (64 to 66 atoms): 124 to 191 s each on 16 vCPUs (AMD EPYC).", "rev-vdW-DF2 force constants of an adsorbate by finite differences in the DFT code (66 atoms): 398 s on 16 vCPUs (Intel Xeon)."]}